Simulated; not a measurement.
{"formula": "Y2RhPd3Ga4", "space_group": "P-4m2", "property": "plasma frequency and Fermi velocity", "method": {"name": "r²SCAN", "program": "The DFT code and BoltzTraP2 26.3.1", "known_error": "In our tests on 28 metals, its plasma frequencies missed the measured ones by 13% in the median and were mostly too high, most of all in the magnets Fe and FeSn, at 1.7 and 2.6 times the measured."}, "notes": ["BoltzTraP2 interpolated the bands from 288 irreducible k-points. The sums over the Fermi surface are at 300 K, without spin–orbit coupling. The plasma frequency is Drude's, unscreened. All electrons are taken to have one mean free path λ, which isn't calculated. Correlations that make electrons heavier are left out."], "structure": {"cell": {"a": 4.178, "c": 10.373}, "sites": [["Y", "2g", 0, 0.5, 0.2471], ["Rh", "1a", 0, 0, 0], ["Pd", "1b", 0.5, 0.5, 0], ["Pd", "2g", 0, 0.5, 0.6362], ["Ga", "1c", 0.5, 0.5, 0.5], ["Ga", "1d", 0, 0, 0.5], ["Ga", "2g", 0, 0.5, 0.8716]], "relaxed_in": "r²SCAN", "starting_structure": "a calculated one from the Alexandria database"}, "values": {"plasma_frequency_eV": 4.75, "rms_fermi_velocity_1e5_m_per_s": 5.06, "resistivity_times_mean_free_path_1e-16_ohm_m2": 12.4, "lowest_plasma_frequency_eV": 3.96, "highest_plasma_frequency_eV": 5.1, "resistivity_times_mean_free_path_along_best_axis_1e-16_ohm_m2": 10.6, "resistivity_times_mean_free_path_along_worst_axis_1e-16_ohm_m2": 19.3}, "ground_state": {"method": "r²SCAN", "program": "dft", "energy_above_hull_meV_per_atom": 19, "magnetic_order": "none"}, "notes_on_the_results": {"notes": ["The plasma frequency is 5.10 eV in the ab plane and 3.96 along c, with a root mean square of 4.75. On their own k-mesh, these sums have 0.61 states per eV and atom at the Fermi level.", "The resistivity times λ is 10.6 × 10⁻¹⁶ Ω m² in the ab plane and 19.3 along c, with a harmonic mean of 12.4."]}, "run_times": {"this_property": ["r²SCAN single point with band energies (10 atoms, 256 k-points, bands at 50 k-points): 25 s on 4 vCPUs (AMD EPYC).", "r²SCAN single point with band energies, 4 runs (10 atoms, 256 k-points): from 8 s (bands at 126 k-points) to 26 s (bands at 320 k-points) on 16 vCPUs (AMD EPYC), summing to 74 s.", "BoltzTraP2, band interpolation and Boltzmann transport, 3 runs (10 atoms, 10 bands): from 6 s (50 irreducible k-points) to 7 s (126 irreducible k-points) on 4 vCPUs (Intel Xeon), summing to 19 s.", "Together these used 23 vCPU-minutes."]}}